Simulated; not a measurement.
{"formula": "EuB6", "space_group": "Pm-3m", "property": "the elastic constants, and the bulk, shear and Young's moduli, in HSE06", "method": {"name": "small strains in HSE06, starting from the crystal as relaxed in HSE06", "program": "dft", "run_in": "HSE06", "in_general": "The crystal is relaxed in HSE06, with D3 dispersion if its ground state is in HSE06+D3 or has layers, chains or molecules, and strained slightly along each independent direction, in its magnetic order. Each cell's atoms are relaxed on a coarse k-mesh, and r²SCAN's change of stress on a fine one corrects for that, except in magnetic, correlated or nearly gapless insulators. The moduli are Hill's means at 0 K. The DFT code relaxes the crystal and each strained cell's atoms, and gives the stresses. Our own scripts combine them and fit the constants."}, "caution": "Some of these results are doubtful; see the notes after them.", "structure": {"cell": {"a": 4.167}, "sites": [["Eu", "1a", 0, 0, 0], ["B", "6f", 0.203, 0.5, 0.5]], "relaxed_in": "HSE06", "starting_structure": "a measured one from the Crystallography Open Database"}, "values": {"bulk_modulus_in_HSE06_in_GPa": 155, "shear_modulus_in_HSE06_in_GPa": 116, "Young's_modulus_in_HSE06_in_GPa": 279}, "notes_on_the_results": {"notes": ["The DFT code strained the relaxed crystal in HSE06. Its largest moment is 6.87 μB. Its stresses are corrected for a coarse k-mesh by runs of r²SCAN. r²SCAN has next to no gap there, so that correction is rough.", "Elastic constants in GPa (atoms relaxed under strains of about 2%): C₁₁ = 446, C₁₂ = 9.0, C₄₄ = 74.3.", "A polycrystal, by Hill's mean: bulk modulus 155 GPa, shear modulus 116 GPa, Young's modulus 279 GPa, Poisson's ratio 0.20.", "With 500 k-points on the coarse mesh in place of 256, the bulk and shear moduli are 153 and 117 GPa, and single strains' stiffnesses move by up to 2%.", "Held at the hybrid's lattice and not its own, and with its atoms relaxed, r²SCAN gives a bulk modulus of 151 GPa and a shear modulus of 114 GPa."], "on_the_method": {"caveats": ["The DFT code strained the relaxed crystal in HSE06. Its largest moment is 6.87 μB. Its stresses are corrected for a coarse k-mesh by runs of r²SCAN.", "r²SCAN has next to no gap there, so that correction is rough.", "With 500 k-points on the coarse mesh in place of 256, the bulk and shear moduli are 153 and 117 GPa, and single strains' stiffnesses move by up to 2%."]}}, "run_times": {"this_calculation": ["r²SCAN relaxation in a fixed cell for the elastic constants, 3 runs (7 atoms, 16×16×16 k-mesh, spin-polarised): from 22 s (3 steps) to 1.9 min (5 steps) on 16 vCPUs (AMD EPYC), summing to 3.3 min.", "HSE06 relaxation in a fixed cell for the elastic constants, 3 runs (7 atoms, 256 k-points, spin-polarised): from 63 s (3 steps) to 2.3 min (4 steps) on 16 vCPUs, summing to 5.4 min.", "r²SCAN single point for the elastic constants, 6 runs (7 atoms, spin-polarised): from 7 s (256 k-points) to 39 s (16×16×16 k-mesh) on 4 vCPUs (Intel Xeon), summing to 2.0 min.", "r²SCAN single point for the elastic constants, 2 runs (7 atoms, 16×16×16 k-mesh, spin-polarised): 38 to 39 s each on 16 vCPUs (Intel Xeon).", "HSE06 single point for the elastic constants, 2 runs (7 atoms, 500 k-points, spin-polarised): 1.8 to 2.4 min each on 16 vCPUs (Intel Xeon).", "Together these used 3.9 vCPU-hours."]}}